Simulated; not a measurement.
{"material": "amorphous Ta₀.₉Sr₀.₁O₂.₃₅ on GaN", "family": "amorphous insulators on GaN and silicon carbide", "design": {"channel": "GaN", "host": "Ta", "guest": "Sr", "share": 0.1, "nitrogen": 0}, "what": "one cell of amorphous Ta₀.₉Sr₀.₁O₂.₃₅", "formula": "Sr3Ta26O68", "method": "Quenched from the melt with the learned potential PET-MAD, which also gave the vibrations, and relaxed with its cell in r²SCAN (our DFT code). The gap with vibrations is from one snapshot, so its difference from the gap at rest is noisy. A gap is at Γ. It passes over one filled level for every 20 anions, and up to as many empty ones that are spread over fewer than ten atoms. The optical permittivity is from r²SCAN in VASP.", "check_against_measurements": {"summary": "Barriers for holes were compared with 18 photoemission values from three groups, mostly of simple oxides on GaN. A change of insulator within one group's values was 0.63 eV off, against 1.03 eV for predicting no change, but among the metal oxides alone it was hardly better than predicting no change. Barriers for electrons failed the same check (1.6 eV off, no better than no change), and oxynitrides, the interface's own dipole and the other properties are unchecked.", "properties": {"barrier for holes": {"bar": "missed, with an error in a change of 0.63 eV, where 0.5 was allowed and predicting no change gives 1.03", "least_change_taken_as_resolved": "0.65 eV"}}, "failed": {"barrier for electrons": "an error in a change of 1.63 eV, against a bar of 0.50 and 1.60 for predicting no change"}}, "known_limit": "Against 12 measured cases on GaN and SiC, ten of this method's conduction edges were within about 0.8 eV, as often high as low. MgO's was about 3 eV too low, and that of an oxide of Al and Ti 1.5 eV too high. So a change in the barrier for electrons between insulators was no better than predicting none.", "caveats": ["By our own rule, a cell is partly crystallised if its cations' strongest Bragg peak is over half a perfect crystal's. Glassy ones have 0.15 to 0.4 of it, and some lie between.", "The hybrid's gaps of these glasses can miss those of real films by about 2 eV either way. Silica's is 9.9 eV against a measured 8.9 (Afanas'ev and Stesmans, 2000), and MgO's barriers on GaN are 2.3 eV for holes and 0.1 for electrons, against a measured 1.2 and 2.8 (Supardan and colleagues, 2019)."], "quench_ps": 14.4, "partly_crystallised": false, "density_g_cm3": 7.219, "optical_permittivity_zz": 4.231, "gap_ev": {"r2scan": 4.007, "hse06": 5.076, "dielectric_dependent_pbe0": 5.716, "dielectric_dependent_pbe0_with_vibrations": 5.606}, "cations": {"Sr": {"anions_around": 6.667, "median_bond_angstrom": 2.665}, "Ta": {"anions_around": 5.577, "median_bond_angstrom": 1.942}}, "largest_force_left_ev_angstrom": 0.057, "structure_from_learned_potential": {"lattice_angstrom": [[11.207, 0.0, 0.0], [0.0, 11.207, 0.0], [0.0, 0.0, 11.207]], "sites_fractional": [["O", 0.4445, 0.8418, 0.9971], ["O", 0.6915, 0.0645, 0.0971], ["O", 0.921, 0.2036, 0.7098], ["O", 0.6936, 0.1581, 0.7272], ["Ta", 0.7809, 0.2634, 0.6094], ["O", 0.0987, 0.9119, 0.7435], ["O", 0.9628, 0.6275, 0.0935], ["Ta", 0.1936, 0.02, 0.6657], ["Ta", 0.8381, 0.7992, 0.5841], ["O", 0.91, 0.9065, 0.1807], ["O", 0.1717, 0.5458, 0.1682], ["Ta", 0.1429, 0.1086, 0.3971], ["O", 0.8982, 0.2785, 0.4855], ["O", 0.5692, 0.6268, 0.9507], ["O", 0.2913, 0.4389, 0.5951], ["Sr", 0.5637, 0.4965, 0.3788], ["O", 0.9259, 0.0981, 0.041], ["O", 0.6643, 0.613, 0.221], ["Ta", 0.8994, 0.9164, 0.0131], ["O", 0.9606, 0.4218, 0.1673], ["O", 0.0726, 0.415, 0.6775], ["O", 0.9923, 0.3654, 0.9285], ["Ta", 0.7987, 0.1873, 0.0961], ["O", 0.3554, 0.6105, 0.0423], ["Ta", 0.3404, 0.149, 0.883], ["Ta", 0.9439, 0.3539, 0.3445], ["O", 0.7369, 0.6187, 0.7958], ["O", 0.7594, 0.6426, 0.5616], ["Ta", 0.6936, 0.5191, 0.6581], ["O", 0.2485, 0.0963, 0.0028], ["O", 0.4996, 0.757, 0.7799], ["O", 0.6171, 0.8645, 0.1763], ["O", 0.2485, 0.9342, 0.5416], ["Sr", 0.4316, 0.8038, 0.5654], ["Ta", 0.0593, 0.494, 0.0311], ["Ta", 0.078, 0.7446, 0.804], ["O", 0.0236, 0.9897, 0.3804], ["O", 0.4681, 0.2793, 0.6062], ["Ta", 0.3902, 0.6898, 0.8968], ["O", 0.5597, 0.7261, 0.4051], ["O", 0.1349, 0.6533, 0.67], ["Ta", 0.4225, 0.4168, 0.7067], ["Ta", 0.0369, 0.2922, 0.7827], ["Ta", 0.3671, 0.15, 0.2483], ["Ta", 0.9608, 0.8372, 0.3345], ["O", 0.6973, 0.8297, 0.7031], ["O", 0.0952, 0.7557, 0.2782], ["O", 0.2104, 0.4132, 0.0035], ["O", 0.4372, 0.023, 0.1641], ["O", 0.8384, 0.2381, 0.248], ["O", 0.7618, 0.5182, 0.0348], ["O", 0.3301, 0.2886, 0.1693], ["O", 0.0376, 0.8447, 0.965], ["O", 0.9264, 0.7549, 0.7281], ["O", 0.4864, 0.1062, 0.9537], ["Ta", 0.239, 0.6519, 0.2946], ["Ta", 0.627, 0.4483, 0.965], ["O", 0.8064, 0.4012, 0.7146], ["O", 0.2448, 0.636, 0.4627], ["Ta", 0.1512, 0.5233, 0.5635], ["O", 0.5869, 0.4275, 0.7996], ["O", 0.8152, 0.4665, 0.3295], ["O", 0.7804, 0.7986, 0.9792], ["O", 0.7141, 0.2994, 0.9994], ["O", 0.3183, 0.1605, 0.4186], ["O", 0.3387, 0.036, 0.7559], ["O", 0.1208, 0.1371, 0.5643], ["O", 0.7817, 0.8545, 0.413], ["O", 0.8615, 0.9955, 0.8588], ["O", 0.85, 0.7049, 0.2778], ["O", 0.5259, 0.5348, 0.6125], ["O", 0.3314, 0.7709, 0.2492], ["O", 0.3628, 0.5171, 0.2758], ["O", 0.6309, 0.9376, 0.8834], ["O", 0.2233, 0.0487, 0.2548], ["O", 0.165, 0.1868, 0.793], ["Ta", 0.6742, 0.7667, 0.2974], ["Ta", 0.5118, 0.1594, 0.493], ["O", 0.4985, 0.4211, 0.0641], ["O", 0.0696, 0.6018, 0.8991], ["O", 0.6777, 0.172, 0.5026], ["Ta", 0.3312, 0.4587, 0.1163], ["O", 0.8367, 0.9697, 0.6165], ["Ta", 0.6572, 0.7487, 0.8615], ["Ta", 0.7389, 0.0004, 0.7534], ["O", 0.3728, 0.3119, 0.8318], ["Sr", 0.2354, 0.8978, 0.0916], ["O", 0.5147, 0.1987, 0.3234], ["O", 0.4987, 0.0058, 0.5354], ["O", 0.247, 0.77, 0.8654], ["O", 0.9796, 0.772, 0.4945], ["Ta", 0.836, 0.5605, 0.1821], ["O", 0.0811, 0.243, 0.3252], ["O", 0.0553, 0.4692, 0.4317], ["O", 0.6896, 0.395, 0.535], ["Ta", 0.5468, 0.9663, 0.0451], ["O", 0.3657, 0.5532, 0.7997]]}, "structure_after_r2scan": {"lattice_angstrom": [[11.473, 0.129, -0.528], [0.129, 11.117, 0.042], [-0.528, 0.042, 10.946]], "sites_fractional": [["O", 0.4318, 0.8532, 0.9889], ["O", 0.7055, 0.0455, 0.087], ["O", 0.9227, 0.2035, 0.7185], ["O", 0.6941, 0.1764, 0.7218], ["Ta", 0.7839, 0.2669, 0.604], ["O", 0.088, 0.9162, 0.7318], ["O", 0.9592, 0.6222, 0.0974], ["Ta", 0.1892, 0.0252, 0.6808], ["Ta", 0.8234, 0.8144, 0.5768], ["O", 0.9065, 0.9006, 0.1732], ["O", 0.1777, 0.5558, 0.1687], ["Ta", 0.1703, 0.0816, 0.4089], ["O", 0.903, 0.276, 0.4906], ["O", 0.5658, 0.6305, 0.947], ["O", 0.2874, 0.4241, 0.5922], ["Sr", 0.581, 0.425, 0.3197], ["O", 0.9263, 0.0961, 0.0237], ["O", 0.6684, 0.5965, 0.2183], ["Ta", 0.8924, 0.916, 0.9991], ["O", 0.976, 0.4154, 0.1767], ["O", 0.0815, 0.4089, 0.689], ["O", 0.9914, 0.3633, 0.9354], ["Ta", 0.8038, 0.1733, 0.0931], ["O", 0.3587, 0.6232, 0.0407], ["Ta", 0.3452, 0.1653, 0.8941], ["Ta", 0.959, 0.33, 0.3457], ["O", 0.7257, 0.6135, 0.7891], ["O", 0.7593, 0.6497, 0.5437], ["Ta", 0.697, 0.5286, 0.6365], ["O", 0.2898, 0.1373, 0.0456], ["O", 0.4845, 0.7618, 0.7703], ["O", 0.6218, 0.8462, 0.1568], ["O", 0.2466, 0.954, 0.542], ["Sr", 0.4385, 0.8148, 0.5489], ["Ta", 0.0569, 0.4962, 0.038], ["Ta", 0.0673, 0.7458, 0.8016], ["O", 0.0453, 0.979, 0.3729], ["O", 0.4804, 0.2899, 0.5946], ["Ta", 0.3867, 0.6993, 0.8901], ["O", 0.5607, 0.7456, 0.3946], ["O", 0.1126, 0.6494, 0.6692], ["Ta", 0.4289, 0.4266, 0.7011], ["Ta", 0.0396, 0.2902, 0.794], ["Ta", 0.3642, 0.15, 0.2318], ["Ta", 0.9598, 0.8323, 0.3344], ["O", 0.6802, 0.8231, 0.6885], ["O", 0.0855, 0.7373, 0.2968], ["O", 0.2105, 0.4212, 0.0018], ["O", 0.4582, 0.024, 0.1694], ["O", 0.8633, 0.2081, 0.2505], ["O", 0.7643, 0.5162, 0.0288], ["O", 0.3315, 0.3139, 0.1994], ["O", 0.033, 0.8503, 0.9581], ["O", 0.912, 0.7656, 0.7296], ["O", 0.496, 0.1195, 0.9562], ["Ta", 0.2419, 0.6534, 0.3119], ["Ta", 0.618, 0.4528, 0.9771], ["O", 0.8088, 0.4086, 0.7074], ["O", 0.2448, 0.6328, 0.4825], ["Ta", 0.1482, 0.5164, 0.5706], ["O", 0.5821, 0.4152, 0.8139], ["O", 0.8174, 0.4357, 0.313], ["O", 0.7772, 0.7929, 0.9676], ["O", 0.7047, 0.2991, 0.0255], ["O", 0.3472, 0.1303, 0.4201], ["O", 0.334, 0.0334, 0.7823], ["O", 0.1305, 0.1467, 0.5704], ["O", 0.7791, 0.8609, 0.3958], ["O", 0.8204, 0.9894, 0.8483], ["O", 0.8522, 0.6921, 0.2872], ["O", 0.5275, 0.539, 0.616], ["O", 0.3133, 0.7888, 0.28], ["O", 0.3724, 0.537, 0.2841], ["O", 0.6077, 0.9349, 0.8715], ["O", 0.2281, 0.0488, 0.2483], ["O", 0.1635, 0.1734, 0.8171], ["Ta", 0.6741, 0.7531, 0.2931], ["Ta", 0.5165, 0.1613, 0.4985], ["O", 0.4966, 0.4269, 0.0796], ["O", 0.0608, 0.6068, 0.9028], ["O", 0.6784, 0.1796, 0.4868], ["Ta", 0.3317, 0.4723, 0.1199], ["O", 0.799, 0.9808, 0.6092], ["Ta", 0.6503, 0.7473, 0.8494], ["Ta", 0.6905, 0.0076, 0.7325], ["O", 0.3752, 0.3131, 0.822], ["Sr", 0.2423, 0.8985, 0.0856], ["O", 0.5106, 0.2051, 0.3218], ["O", 0.5381, 0.018, 0.5944], ["O", 0.2379, 0.7717, 0.8592], ["O", 0.9693, 0.7955, 0.5076], ["Ta", 0.841, 0.5504, 0.1857], ["O", 0.0983, 0.2291, 0.3457], ["O", 0.0524, 0.4657, 0.4342], ["O", 0.6879, 0.4006, 0.517], ["Ta", 0.5484, 0.9655, 0.0407], ["O", 0.3651, 0.5576, 0.7896]]}, "run_times": ["r²SCAN and HSE06 on the channel's crystal in our DFT code (4 atoms): 11 s on 16 vCPUs (Intel Xeon).", "melt, quench and vibrations of the glass with PET-MAD, 6 runs (97 atoms): 2,061 to 2,220 s each on 4 vCPUs (AMD EPYC).", "r²SCAN relaxation of the glass in our DFT code, 6 runs (97 atoms): 237 to 556 s each on 16 vCPUs (AMD EPYC, Intel Xeon).", "levels of the glass in our DFT code, once with HSE06 and twice with dielectric-dependent PBE0, 6 runs (97 atoms): 220 to 418 s each on 16 vCPUs (AMD EPYC, Intel Xeon).", "melt and quench of the insulator on the channel with PET-MAD, 10 runs (281 atoms): 692 to 2,181 s each on 16 vCPUs (AMD EPYC, Intel Xeon).", "r²SCAN relaxation of the stack in our DFT code, 10 runs (371 atoms): 434 to 708 s each on 16 vCPUs (AMD EPYC, Intel Xeon)."]}